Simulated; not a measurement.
{"material": "amorphous Zr₆₁Al₃₉ oxynitride with 44% N", "family": "amorphous high-κ oxides", "design": {"base": "Zr", "second": "Al", "second_percent": 39, "third": null, "third_percent": 0, "fourth": null, "fourth_percent": 0, "nitrogen": 44}, "nominal_atomic_percent": {"Al": 15.73, "N": 26.25, "O": 33.41, "Zr": 24.6}, "method": "One cell of this glass, which learned potentials quenched from the melt and DFT then relaxed. One cell's values scatter about the glass's. Springs kept the hot anions from pairing. So fast a quench leaves more disorder than a real glass has, and the composition may really crystallise or unmix. VASP then calculated the cells in r²SCAN+rVV10 at one k-point, without spin. A cell counts as relaxed if no force is over 0.15 eV/Å. A learned potential proposes how the ions follow a strain or a field, and directions in which it slides are pinned. That can leave one cell's modulus a fifth too high. The moduli are Voigt's averages, an upper bound. Neighbours are counted within 1.32 times the cation's usual distance to its three nearest anions, and their means are over the cations. The mean bond length averages each kind of bond's median. The formation energy is from the elements' crystals and molecules, whose runs had their own cutoff and k-meshes, with no correction. The electrons' responses are plain r²SCAN's. The spectrum is of independent electrons on a finer mesh, with the empty bands raised by HSE06's shift. Tauc's line is fitted where α is 30,000 to 200,000 per cm, and no gap is given where it ends well below the cells' lowest transitions. The index is at 633 nm, from ε∞ in a finite field, with that spectrum's dispersion.", "check_against_measurements": {"summary": "Against measurements on dense films and bulk glasses of oxides and oxynitrides, this method's mean error, and its root-mean-square error in a change, were: density 1% low and 5% (45 cases); Young's modulus 18% low and 21% (29 cases); index 1% high and 3% (34 cases); dielectric constant κ 3% low and 37% (76 cases); Tauc gap 13% low and 23% (31 cases, and 1 with no value). Over amorphous materials of all sorts, they were 1% high and 2% for 50 bond lengths, and 1% high and 13% for 53 coordination numbers. No formation energy or thermal conductivity was compared.", "properties": {"density": {"bar": "met", "least_change_taken_as_resolved": "12%"}, "Young's modulus": {"bar": "missed, with an error in a change of 21% (23% among films), against a bar of 11% and 64% for predicting no change", "least_change_taken_as_resolved": "26%"}, "refractive index": {"bar": "missed, with an error in a change of 4.1% among films, against a bar of 3.5% and 19% for predicting no change", "least_change_taken_as_resolved": "7%"}, "dielectric constant κ": {"bar": "missed, with an error in a change of 37% (45% among films), against a bar of 15% and 90% for predicting no change", "least_change_taken_as_resolved": "57%"}, "Tauc gap": {"bar": "missed, with an error in a change of 23%, against a bar of 9% and 39% for predicting no change", "least_change_taken_as_resolved": "26%"}, "mean bond length": {"bar": "missed, with an error in a change of 2.7% among films, against a bar of 2% and 22% for predicting no change", "least_change_taken_as_resolved": "4%"}, "mean coordination number": {"bar": "missed, with an error in a change of 13% (15% among films), against a bar of 10% and 69% for predicting no change", "least_change_taken_as_resolved": "17%"}}}, "known_limit": "In the comparison with measurements, five of nine films with much La or Zr had a calculated κ of 1.6 to 1.8 times the measured one, though two of LaLuO₃ had a third too little. So a rise in κ that comes from adding either may not be real.", "atoms_in_the_cell": {"Al": 15, "N": 27, "O": 34, "Zr": 26}, "density_g_per_cm3": 4.834, "youngs_modulus_gpa": 163.503, "mean_coordination": 5.488, "mean_bond_length_angstrom": 2.074, "formation_energy_ev_per_atom": -2.568, "static_dielectric_constant": 19.954, "refractive_index": 2.355, "tauc_gap_ev": 3.561, "bulk_modulus_gpa": 144.332, "shear_modulus_gpa": 62.349, "electronic_dielectric_constant": 5.23, "hse06_gap_between_levels_at_gamma_ev": 3.588, "failures": [], "structure_from_the_learned_potential": {"cubic_cell_side_angstrom": 10.86, "positions_angstrom": {"Al": [[9.487, 3.635, 0.824], [0.252, 10.791, 1.103], [9.549, 9.134, 9.007], [3.303, 1.852, 8.594], [5.932, 9.309, 1.986], [3.088, 5.0, 3.491], [3.715, 8.445, 3.733], [6.669, 5.877, 7.534], [8.924, 5.815, 3.058], [2.103, 9.596, 6.087], [4.721, 0.976, 0.454], [8.799, 10.158, 2.145], [9.956, 9.334, 6.385], [2.689, 10.412, 2.07], [9.768, 6.621, 6.22]], "N": [[6.169, 7.875, 0.808], [10.388, 9.067, 2.607], [0.422, 5.704, 7.122], [9.638, 0.151, 5.609], [9.454, 10.17, 0.41], [3.24, 1.125, 10.255], [7.25, 10.022, 3.114], [2.895, 6.814, 3.24], [5.927, 4.354, 8.563], [0.582, 8.757, 5.425], [1.274, 0.88, 2.477], [5.901, 7.242, 6.288], [3.18, 6.368, 7.997], [9.457, 4.149, 2.549], [10.324, 6.009, 4.41], [3.347, 3.573, 7.946], [1.921, 3.707, 2.916], [8.56, 4.668, 10.333], [2.378, 9.116, 7.886], [5.548, 7.747, 3.52], [4.846, 4.803, 2.83], [4.364, 2.358, 4.66], [10.527, 10.637, 8.199], [0.382, 6.014, 9.852], [10.053, 2.68, 8.313], [7.967, 10.174, 8.776], [8.487, 5.396, 7.039]], "O": [[5.741, 5.213, 0.238], [8.762, 8.118, 5.513], [8.604, 2.207, 0.33], [1.76, 9.873, 0.631], [6.76, 10.423, 5.747], [5.709, 2.433, 0.741], [3.81, 1.258, 2.053], [9.651, 2.853, 5.231], [7.136, 2.643, 3.702], [1.849, 1.162, 7.934], [9.42, 0.732, 3.016], [7.323, 1.782, 8.973], [3.557, 5.044, 5.264], [3.671, 8.874, 5.526], [2.94, 3.93, 10.793], [5.833, 10.46, 0.414], [8.679, 6.815, 1.617], [4.786, 1.337, 7.71], [6.333, 7.063, 8.978], [0.552, 6.698, 1.744], [9.98, 7.988, 7.627], [0.462, 1.126, 10.634], [0.374, 3.629, 0.468], [1.729, 0.398, 5.38], [7.505, 5.62, 4.127], [7.046, 2.146, 6.264], [4.185, 9.464, 2.266], [1.399, 3.085, 5.59], [3.291, 6.486, 0.087], [0.322, 8.672, 9.789], [2.106, 9.388, 3.449], [6.117, 4.624, 6.017], [5.338, 9.62, 8.364], [8.626, 7.902, 10.045]], "Zr": [[2.463, 1.981, 4.149], [5.369, 2.82, 2.837], [0.054, 1.493, 6.91], [5.015, 3.03, 6.565], [6.621, 0.402, 7.607], [5.447, 5.976, 4.583], [2.231, 4.758, 6.75], [9.224, 1.029, 9.636], [1.941, 2.291, 0.772], [1.162, 7.265, 8.375], [6.937, 8.609, 4.907], [1.491, 5.41, 0.488], [8.001, 3.99, 5.458], [9.903, 4.694, 8.583], [7.439, 6.381, 10.8], [1.564, 10.454, 9.313], [10.207, 7.991, 0.699], [0.836, 7.587, 3.625], [7.977, 0.873, 4.5], [0.185, 10.554, 4.014], [0.001, 4.008, 3.943], [4.148, 5.046, 9.407], [6.583, 9.068, 9.856], [6.896, 3.34, 10.147], [4.702, 6.581, 1.53], [4.304, 8.092, 7.418]]}}, "structure_relaxed_by_dft": {"cubic_cell_side_angstrom": 10.831, "positions_angstrom": {"Al": [[9.462, 3.601, 0.817], [0.25, 10.707, 1.112], [9.515, 9.102, 8.987], [3.288, 1.84, 8.554], [5.933, 9.261, 2.001], [3.091, 4.991, 3.492], [3.718, 8.421, 3.73], [6.648, 5.871, 7.517], [8.925, 5.812, 3.066], [2.107, 9.586, 6.056], [4.713, 0.956, 0.454], [8.779, 10.128, 2.1], [9.937, 9.347, 6.41], [2.699, 10.385, 2.072], [9.744, 6.618, 6.23]], "N": [[6.143, 7.848, 0.801], [10.411, 9.083, 2.542], [0.418, 5.694, 7.145], [9.589, 0.153, 5.577], [9.425, 10.099, 0.362], [3.235, 1.103, 10.211], [7.256, 9.987, 3.102], [2.872, 6.803, 3.221], [5.894, 4.324, 8.515], [0.571, 8.766, 5.412], [1.275, 0.877, 2.459], [5.905, 7.232, 6.273], [3.16, 6.349, 7.988], [9.463, 4.154, 2.527], [10.312, 6.004, 4.427], [3.328, 3.569, 7.942], [1.92, 3.713, 2.884], [8.522, 4.64, 10.323], [2.372, 9.088, 7.852], [5.543, 7.726, 3.496], [4.837, 4.809, 2.816], [4.378, 2.371, 4.626], [10.471, 10.601, 8.138], [0.329, 6.06, 9.912], [9.996, 2.672, 8.306], [7.935, 10.118, 8.708], [8.47, 5.39, 7.059]], "O": [[5.719, 5.184, 0.234], [8.748, 8.106, 5.527], [8.568, 2.178, 0.34], [1.788, 9.835, 0.63], [6.705, 10.424, 5.693], [5.687, 2.414, 0.733], [3.795, 1.229, 2.047], [9.657, 2.827, 5.212], [7.138, 2.668, 3.691], [1.815, 1.185, 7.917], [9.399, 0.732, 2.969], [7.274, 1.752, 8.957], [3.562, 5.041, 5.254], [3.673, 8.859, 5.506], [2.924, 3.906, 10.767], [5.837, 10.425, 0.426], [8.644, 6.802, 1.626], [4.752, 1.342, 7.659], [6.262, 7.036, 8.962], [0.507, 6.643, 1.796], [9.977, 7.96, 7.617], [0.441, 1.078, 10.6], [0.366, 3.595, 0.407], [1.722, 0.42, 5.365], [7.517, 5.595, 4.132], [7.047, 2.161, 6.258], [4.19, 9.437, 2.268], [1.407, 3.092, 5.56], [3.243, 6.469, 0.099], [0.328, 8.682, 9.756], [2.118, 9.376, 3.458], [6.126, 4.633, 6.012], [5.304, 9.615, 8.351], [8.599, 7.847, 9.995]], "Zr": [[2.48, 1.971, 4.118], [5.379, 2.825, 2.815], [0.035, 1.509, 6.873], [4.988, 3.072, 6.566], [6.579, 0.404, 7.561], [5.478, 5.958, 4.566], [2.213, 4.755, 6.736], [9.177, 1.0, 9.615], [1.916, 2.252, 0.743], [1.158, 7.249, 8.388], [6.932, 8.598, 4.894], [1.475, 5.377, 0.544], [8.002, 3.953, 5.497], [9.868, 4.689, 8.596], [7.411, 6.365, 10.792], [1.571, 10.428, 9.286], [10.195, 7.917, 0.661], [0.857, 7.586, 3.623], [7.961, 0.873, 4.457], [0.176, 10.534, 3.989], [0.02, 4.002, 3.925], [4.12, 5.029, 9.396], [6.553, 9.039, 9.821], [6.868, 3.323, 10.116], [4.67, 6.574, 1.528], [4.294, 8.073, 7.397]]}}, "run_times": ["melt and quench on the learned potential PET-MAD-S 1.6 (with VASP's single points, to correct its pressure), 6 runs (97 to 102 atoms): 5,882 to 9,170 s each on 4 vCPUs (AMD EPYC, Intel Xeon).", "r²SCAN+rVV10 relaxation in VASP, 6 runs (97 to 102 atoms): 242 to 686 s each on 16 vCPUs (AMD EPYC, Intel Xeon).", "r²SCAN response to a field in VASP, 4 runs (97 to 102 atoms): 1,228 to 1,856 s each on 16 vCPUs (AMD EPYC, Intel Xeon).", "r²SCAN+rVV10 force constants in VASP, 4 runs (97 to 102 atoms): 345 to 913 s each on 16 vCPUs (AMD EPYC, Intel Xeon).", "r²SCAN+rVV10 elastic constants in VASP, 6 runs (97 to 102 atoms): 737 to 1,039 s each on 16 vCPUs (AMD EPYC, Intel Xeon).", "HSE06 levels in VASP, 4 runs (97 to 102 atoms): 193 to 262 s each on 16 vCPUs (AMD EPYC, Intel Xeon).", "r²SCAN optical spectrum in VASP, 4 runs (97 to 102 atoms): 471 to 1,146 s each on 16 vCPUs (AMD EPYC, Intel Xeon)."]}